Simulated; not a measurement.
{"formula": "Rh6PtCu", "space_group": "C2/m", "property": "plasma frequency and Fermi velocity", "method": {"name": "r²SCAN", "program": "The DFT code and BoltzTraP2 26.3.1", "known_error": "In our tests on 28 metals, its plasma frequencies missed the measured ones by 13% in the median and were mostly too high, most of all in the magnets Fe and FeSn, at 1.7 and 2.6 times the measured."}, "notes": ["BoltzTraP2 interpolated the bands from 12751 irreducible k-points. The sums over the Fermi surface are at 300 K, without spin–orbit coupling. The plasma frequency is Drude's, unscreened. All electrons are taken to have one mean free path λ, which isn't calculated. Correlations that make electrons heavier are left out."], "structure": {"cell": {"a": 8.481, "b": 3.802, "c": 7.593, "beta": 116.54}, "sites": [["Rh", "4i", 0.2452, 0, 0.8677], ["Rh", "4i", 0.2525, 0, 0.3805], ["Rh", "4i", 0.4994, 0, 0.7491], ["Pt", "2a", 0, 0, 0], ["Cu", "2c", 0, 0, 0.5]], "relaxed_in": "r²SCAN", "starting_structure": "a calculated one from the Alexandria database"}, "values": {"plasma_frequency_eV": 4.12, "rms_fermi_velocity_1e5_m_per_s": 2.75, "resistivity_times_mean_free_path_1e-16_ohm_m2": 8.95, "lowest_plasma_frequency_eV": 3.74, "highest_plasma_frequency_eV": 4.34, "resistivity_times_mean_free_path_along_best_axis_1e-16_ohm_m2": 8.29, "resistivity_times_mean_free_path_along_worst_axis_1e-16_ohm_m2": 10.6}, "ground_state": {"method": "r²SCAN", "program": "dft", "energy_above_hull_meV_per_atom": 54, "magnetic_order": "none"}, "notes_on_the_results": {"notes": ["The plasma frequency is 4.34 eV at 5° from c, 4.26 along b and 3.74 at 5° from the normal to the bc plane, with a root mean square of 4.12. On their own k-mesh, these sums have 1.18 states per eV and atom at the Fermi level.", "The resistivity times λ is 8.29 × 10⁻¹⁶ Ω m² at 18° from c, 8.35 along b and 10.6 at 18° from the normal to the bc plane, with a harmonic mean of 8.95."]}, "run_times": {"this_property": ["r²SCAN single point with band energies, 24 runs (8 atoms, 400 k-points): from 8 s (bands at 202 k-points) to 55 s (bands at 1,062 k-points) on 16 vCPUs, summing to 9.3 min.", "BoltzTraP2, band interpolation and Boltzmann transport, 3 runs (8 atoms, 10 bands): from 5 s (202 irreducible k-points) to 13 s (1,440 irreducible k-points) on 4 vCPUs (AMD EPYC), summing to 23 s.", "BoltzTraP2, band interpolation and Boltzmann transport, 2 runs (8 atoms, 10 bands): 48 s (4,437 irreducible k-points) and 8.6 min (12,751 irreducible k-points) on 32 vCPUs (Intel Xeon).", "Together these used 7.5 vCPU-hours."]}}